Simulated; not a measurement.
{"formula": "AcNiRuO6", "space_group": "P312", "property": "electric field gradients and quadrupole couplings", "method": {"name": "r²SCAN+U (U = 2.4 eV on Ni)", "program": "our DFT code", "known_error": "In our tests on 74 crystals, none a known magnet or with a U, 83 quadrupole couplings lay typically 10% from the measured ones, but small ones can be far off, and in four salts with nearly degenerate d orbitals Fe's Mössbauer splittings were mostly 1.6 to 3 times too large."}, "notes": ["The gradients are for atoms at rest. Vzz is the tensor's principal value of largest size. A coupling is the size of eQVzz/h, for the isotope's tabulated quadrupole moment Q (Stone, IAEA, INDC(NDS)-0833, 2021).", "The gradient at Ni is less sure than the known error says. In our repeats of gradients over 0.3 × 10²¹ V/m² that passed our other checks, our DFT code's and VASP's sizes differed by over a quarter at 17 of 48 sites of Ni and 12 of 44 of Ir, against 4% of all others.", "We haven't compared a gradient at Ac with measurement, so the known error doesn't cover it.", "The gradients are those of the magnetic state, whose order, uneven filling of the orbitals or slight distortion can give a site a gradient or an asymmetry that the structure's symmetry forbids. Where it makes a site's atoms differ, the largest is given. An NQR line leaves out the hyperfine field of that order, which would split it.", "The values leave out spin–orbit coupling.", "The remaining notes are on the crystal's structure and ground state.", "The magnetic orders were compared without spin–orbit coupling, which is strong on Ru, and can change which is lowest.", "r²SCAN+U can choose the wrong magnetic order, or give one to a crystal that really has none."], "caution": "Some of these results are doubtful; see the notes after them.", "structure": {"cell": {"a": 5.047, "c": 5.38}, "sites": [["Ni", "1a", 0, 0, 0], ["Ac", "1d", "1/3", "2/3", 0.5], ["Ru", "1e", "2/3", "1/3", 0], ["O", "6l", 0.3227, 0.0378, 0.8028]], "relaxed_in": "r²SCAN+U (U = 2.4 eV on Ni)", "starting_structure": "a calculated one from the Alexandria database"}, "values": {"sites": {"Ni": {"Vzz_1e21_V_per_m2": 0.117, "asymmetry": 0.0, "isotope": "61Ni", "quadrupole_coupling_size_MHz": 0.46, "highest_NQR_line_MHz": 0.23}, "Ac": {"Vzz_1e21_V_per_m2": -36.0, "asymmetry": 0.0}, "Ru": {"Vzz_1e21_V_per_m2": 4.22, "asymmetry": 0.0, "isotope": "101Ru", "quadrupole_coupling_size_MHz": 46.9, "highest_NQR_line_MHz": 14.1}, "O": {"Vzz_1e21_V_per_m2": -7.92, "asymmetry": 0.9, "Vzz_axis": "at 86° to its shortest bond (to Ni)", "isotope": "17O", "quadrupole_coupling_size_MHz": 4.9, "highest_NQR_line_MHz": 1.32}}}, "ground_state": {"method": "r²SCAN+U", "program": "our DFT code", "energy_above_hull_meV_per_atom": 23, "magnetic_order": "antiferromagnetic"}, "notes_on_the_results": {"notes": ["By Löwdin's projections, O's p orbital along the axis of Vzz holds 1.75 electrons, and the two across it 1.56 each on average. These counts move charge from anions to cations, so they compare only between sites with like neighbours, and to about 0.03 electron. In our tests an imbalance of under 0.2 electron followed the gradient poorly.", "Where the asymmetry is near 1, Vzz's sign and axis say little.", "The remaining notes are on the crystal's structure and ground state.", "The crystal has moments on Ru, which has no U, and in our tests on such compounds the gap in r²SCAN+U was typically a third of HSE06's."]}, "run_times": {"this_property": ["Our DFT code, r²SCAN+U single point with electric field gradients (18 atoms, 256 k-points, spin-polarised): 20 s on 16 vCPUs (Intel Xeon).", "Our DFT code, r²SCAN+U single point (18 atoms, 256 k-points, spin-polarised): 24 s on 16 vCPUs (Intel Xeon).", "Together these used 12 vCPU-minutes."]}}